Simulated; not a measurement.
{"property": "core-level binding energies and their shifts (XPS)", "surface": "Mo(110), with half a layer of O in threefold hollows (2×1)", "species": "Hf(MeCp)2Me(OMe) (methoxo(methyl)bis(methylcyclopentadienyl)hafnium), after a reaction on the surface. It is split into C13H17HfO (bonded to the surface's Mo and O) and CH3 (bonded to the surface's Mo). Within the adsorbate 1 Hf–C bond opened.", "structure_from": "r²SCAN+rVV10 in our DFT code relaxed it, after a search with a learned potential. That search was for the whole adsorbate and met this product on the way, so other products may lie lower, and the barrier to it wasn't calculated. In that functional it lies at -2.48 eV from the clean slab and the free adsorbate.", "series": ["Core levels of the products of the adsorption of compounds of Hf on Mo(110), with half a layer of O in threefold hollows (2×1), changing the ligands", "Core levels of the products of the adsorption of Hf(MeCp)2Me(OMe) on metals with adsorbed O, changing the metal, with its usual cover of O", "Core levels of the products of the adsorption of Hf(MeCp)2Me(OMe) on the metals, nitrides and oxides that meet in selective deposition, changing the surface"], "slab": "The slab was cut from the bulk crystal, with 4 atomic layers. The lowest 2 are held at the bulk's places. Its pattern was then repeated in a wider cell. Here its cell has 104 Mo, 14 O, Hf, 14 C and 20 H in all, on 1.82 nm², which makes 0.55 of the added species per nm². The pattern of O is borrowed from W(110).", "definition": "A binding energy is the energy that takes one electron out of that atom's core shell, with the other electrons relaxed and the nuclei held, as in the main line of an X-ray photoelectron spectrum (XPS). It counts from the Fermi level. For a shift from a gas, the clean face's work function is added. A shift is this line less the other, so that a positive one is a higher binding energy. Its initial-state part is the change in the depth of the shell's Kohn–Sham level without a hole, and its final-state part is the rest, which is negative where the hole is better screened. Satellites, multiplets and vibrations are left out.", "method": "Plane-wave PAW DFT in VASP 6.6.1, in r²SCAN, RPBE and PBEsol, all on that one structure, with a cutoff of 450 eV, real-space projectors, Gaussian smearing of 0.15 eV, a shifted 3×3 mesh, and the Coulomb kernel cut off across the vacuum. The PAW files are Mo_sv, O, Hf_sv_GW, C and H. Each energy is the difference of two self-consistent total energies, with and without the hole (ΔSCF). The hole is spherical and has no spin, and the rest of the core is frozen. The runs have no spin. The electron goes to the Fermi level. Our own classical correction, for a charge and its mirror image with the calculated dipole, takes out the repulsion of the hole's periodic images. Charges are Bader's, from critic2, and count the hole's own. They're only a rough guide to a shift, since a hole makes its atom's basin swell, and the border between two atoms of one element moves easily. So a species' gain of Bader electrons overstates what the hole draws from the slab, most of all where its atom is bonded to the surface. A bond here is a distance within about 0.4 Å of the sum of two covalent radii.", "scale": "The calculation gives only differences, so each functional is made to match one measured line of each element, which no shift depends on: Hf 4f7/2 at 14.2 eV from the Fermi level in hafnium (as given by the X-Ray Data Booklet); O 1s at 539.9 eV in H2O gas (as given by Ozaki et al., 2016); C 1s at 290.84 eV in CH4 gas (as given by Wang and Chong, 2025); Mo 3d5/2 at 227.9 eV from the Fermi level in molybdenum (as given by the X-Ray Data Booklet).", "known_errors": "Our lab check was on faces of metals, clean and with atoms or small molecules. r²SCAN missed 19 measured shifts of the substrate's own top atoms by 0.07 eV on average, or 20% of their mean size (RPBE by 0.06 eV and PBEsol by 0.06 eV), and by 0.1 at most, and had the right sign in 15 of the 15 of 0.2 eV or more. It missed 34 binding energies by 0.20 eV on average, or 0.05% (RPBE by 0.26 eV and PBEsol by 0.27 eV), and by 0.7 at most. In a change of those from one species or surface to another it missed by 0.29 eV, or 23% of the changes' mean size. That met our own marks. It had no case like this one, with such a species on this sort of substrate, so these values' errors may be larger. A transition metal's own line in a compound is less sure: r²SCAN missed 6 measured shifts of Ti, Cr, Fe and Co between gases by 0.45 eV on average, or 18% (HSE06 by 0.30 eV). The scale of Hf is set in a metallic crystal, and carries over to other materials less well. On such scales r²SCAN's binding energies of gases were off from measurements by -0.1 to +0.1 eV for Sn, -1.2 to -0.3 eV for Ti, -1.1 to -0.3 eV for Cr, +0.3 to +0.4 eV for Fe and +0.2 to +0.9 eV for Co (at most 0.3%), and no other element was tested. A distance between such a line and another element's has that error too, and shifts between like compounds should be surer. On the molecules by which we chose the PAW files, r²SCAN's shifts differed on average from those of all-electron PySCF, whose whole core relaxes, by 0.04 eV for Hf (2%; 3 molecules; 0.25 eV in the final-state part alone), 0.03 eV for O (2%; 8 molecules; 0.05 eV in the final-state part alone), 0.05 eV for C (1%; 10 molecules; 0.03 eV in the final-state part alone) and 0.17 eV for Mo (3%; 4 molecules; 0.04 eV in the final-state part alone). In tests on Al, Cu or Ru, a line moved by 0.02 eV on average and 0.07 at most with the holes twice as far apart, at the same coverage (6 holes, in PBEsol); by 0.01 eV on average and 0.02 at most with a finer k-mesh (6 holes, in PBEsol); by 0.04 eV on average and 0.14 at most with a cutoff of 600 eV and exact projectors (6 holes, in r²SCAN). At the top of a tall species the holes' distance moved one by 0.11 eV. No thicker slab of a metal was tested. No shift of a surface species from a free molecule was checked against measurements, and such a one also has the error of the face's vacuum level. The lines are for this coverage, and include the field of the species in the other cells. In three PBEsol tests outside metals, a quarter of the coverage moved a line by 0.14 to 0.37 eV, or 14 to 27% of the species' change to the vacuum level. A line also depends on its structure: bonds 0.02 Å shorter moved one molecule's Hf 4f by 0.22 eV.", "substrate": {"about": "Its own lines are of a hole in a supercell of 64 atoms of the bulk crystal, at the slab's calculated lattice. The scales' crystals have lattices of their own, so even a pure metal's line can differ a little from the one that sets its scale.", "binding_energy_eV": {"Mo 3d5/2": {"r²SCAN": 227.9, "RPBE": 227.9, "PBEsol": 227.9}}, "clean_face's_work_function_eV": {"r²SCAN": 5.09, "RPBE": 4.9, "PBEsol": 5.16}, "work_function_with_the_species_in_r²SCAN_eV": 3.76}, "lines": [{"line": "Hf 4f7/2", "atom": "Hf1", "which_is": "Hf in C13H17HfO, bonded to O and 10 C, and to O of the surface", "atoms_like_it_with_itself": 1, "bond_lengths_ang": {"O": [2.07], "C": "2.49 to 2.62", "surface O": [2.1]}, "height_over_the_clean_face's_outermost_heavy_atom_ang": 2.2, "binding_energy_eV": {"r²SCAN": 16.22, "RPBE": 16.06, "PBEsol": 15.92}, "shifts": [{"from": "free Hf(MeCp)2Me(OMe)'s Hf bonded to O and 11 C", "eV": {"r²SCAN": 0.48, "RPBE": 0.34, "PBEsol": 0.46}, "initial-state_part_in_r²SCAN_eV": 2.69, "final-state_part_in_r²SCAN_eV": -2.21}], "in_r²SCAN": {"bader_charge_without_and_with_the_hole_e": [2.29, 2.07], "species'_gain_of_bader_electrons_with_the_hole": 0.87, "correction_for_the_hole's_images_already_included_eV": -0.01}}, {"line": "O 1s", "atom": "O2", "which_is": "O in C13H17HfO, bonded to C and Hf, and to Mo of the surface", "atoms_like_it_with_itself": 1, "bond_lengths_ang": {"C": [1.42], "Hf": [2.07], "surface Mo": [2.34]}, "height_over_the_clean_face's_outermost_heavy_atom_ang": 1.3, "binding_energy_eV": {"r²SCAN": 531.56, "RPBE": 531.53, "PBEsol": 531.64}, "shifts": [{"from": "free Hf(MeCp)2Me(OMe)'s O bonded to C and Hf", "eV": {"r²SCAN": 0.21, "RPBE": 0.09, "PBEsol": 0.18}, "initial-state_part_in_r²SCAN_eV": 2.24, "final-state_part_in_r²SCAN_eV": -2.03}], "in_r²SCAN": {"bader_charge_without_and_with_the_hole_e": [-1.21, -0.74], "species'_gain_of_bader_electrons_with_the_hole": 0.46, "correction_for_the_hole's_images_already_included_eV": -0.02}}, {"line": "C 1s", "atom": "C3", "which_is": "C in CH3, bonded to 3 H, and to 2 Mo of the surface", "atoms_like_it_with_itself": 1, "bond_lengths_ang": {"H": [1.09, 1.09, 1.1], "surface Mo": [2.25, 2.46]}, "height_over_the_clean_face's_outermost_heavy_atom_ang": 0.9, "binding_energy_eV": {"r²SCAN": 283.48, "RPBE": 283.56, "PBEsol": 283.6}, "shifts": [{"from": "free Hf(MeCp)2Me(OMe)'s C bonded to 3 H and Hf", "eV": {"r²SCAN": 0.4, "RPBE": 0.3, "PBEsol": 0.45}, "initial-state_part_in_r²SCAN_eV": 2.78, "final-state_part_in_r²SCAN_eV": -2.38}], "in_r²SCAN": {"bader_charge_without_and_with_the_hole_e": [-0.43, -1.25], "species'_gain_of_bader_electrons_with_the_hole": 0.58, "correction_for_the_hole's_images_already_included_eV": -0.01}}, {"line": "C 1s", "atom": "C4", "which_is": "C in C13H17HfO, bonded to 3 H and O", "atoms_like_it_with_itself": 1, "bond_lengths_ang": {"H": [1.09, 1.09, 1.1], "O": [1.42]}, "height_over_the_clean_face's_outermost_heavy_atom_ang": 2.0, "binding_energy_eV": {"r²SCAN": 286.18, "RPBE": 286.11, "PBEsol": 286.02}, "shifts": [{"from": "free Hf(MeCp)2Me(OMe)'s C bonded to 3 H and O", "eV": {"r²SCAN": -0.46, "RPBE": -0.61, "PBEsol": -0.53}, "initial-state_part_in_r²SCAN_eV": 1.53, "final-state_part_in_r²SCAN_eV": -1.99}], "in_r²SCAN": {"bader_charge_without_and_with_the_hole_e": [0.46, -0.61], "species'_gain_of_bader_electrons_with_the_hole": 0.42, "correction_for_the_hole's_images_already_included_eV": -0.03}}, {"line": "C 1s", "atom": "C5", "which_is": "C in C13H17HfO, bonded to H, 2 C and Hf", "atoms_like_it_with_itself": 8, "bond_lengths_ang": {"H": [1.08], "C": [1.41, 1.42], "Hf": [2.49]}, "height_over_the_clean_face's_outermost_heavy_atom_ang": 2.3, "binding_energy_eV": {"r²SCAN": 284.56, "RPBE": 284.56, "PBEsol": 284.57}, "shifts": [{"from": "free Hf(MeCp)2Me(OMe)'s C bonded to H, 2 C and Hf (the mean of 8 such atoms, at 289.80 eV in r²SCAN, which lie from 289.61 to 289.94)", "eV": {"r²SCAN": -0.15, "RPBE": -0.26, "PBEsol": -0.17}, "initial-state_part_in_r²SCAN_eV": 1.54, "final-state_part_in_r²SCAN_eV": -1.69}], "in_r²SCAN": {"bader_charge_without_and_with_the_hole_e": [-0.24, -1.29], "species'_gain_of_bader_electrons_with_the_hole": 0.51, "range_of_the_like_atoms'_initial-state_shifts_from_this_one_eV": [-0.19, 0.15], "correction_for_the_hole's_images_already_included_eV": -0.05}}, {"line": "C 1s", "atom": "C6", "which_is": "C in C13H17HfO, bonded to 3 C and Hf", "atoms_like_it_with_itself": 2, "bond_lengths_ang": {"C": [1.41, 1.42, 1.49], "Hf": [2.59]}, "height_over_the_clean_face's_outermost_heavy_atom_ang": 3.0, "binding_energy_eV": {"r²SCAN": 284.97, "RPBE": 284.93, "PBEsol": 285.0}, "shifts": [{"from": "free Hf(MeCp)2Me(OMe)'s C bonded to 3 C and Hf", "eV": {"r²SCAN": 0.06, "RPBE": -0.07, "PBEsol": 0.03}, "initial-state_part_in_r²SCAN_eV": 1.7, "final-state_part_in_r²SCAN_eV": -1.64}], "in_r²SCAN": {"bader_charge_without_and_with_the_hole_e": [-0.16, -1.24], "species'_gain_of_bader_electrons_with_the_hole": 0.59, "correction_for_the_hole's_images_already_included_eV": -0.04}}, {"line": "C 1s", "atom": "C7", "which_is": "C in C13H17HfO, bonded to 3 H and C", "atoms_like_it_with_itself": 1, "bond_lengths_ang": {"H": [1.09, 1.09, 1.09], "C": [1.49]}, "height_over_the_clean_face's_outermost_heavy_atom_ang": 3.0, "binding_energy_eV": {"r²SCAN": 285.13, "RPBE": 285.16, "PBEsol": 285.04}, "shifts": [{"from": "free Hf(MeCp)2Me(OMe)'s C bonded to 3 H and C", "eV": {"r²SCAN": -0.28, "RPBE": -0.37, "PBEsol": -0.3}, "initial-state_part_in_r²SCAN_eV": 1.15, "final-state_part_in_r²SCAN_eV": -1.43}], "in_r²SCAN": {"bader_charge_without_and_with_the_hole_e": [0.07, -1.12], "species'_gain_of_bader_electrons_with_the_hole": 0.39, "correction_for_the_hole's_images_already_included_eV": -0.08}}, {"line": "C 1s", "atom": "C8", "which_is": "C in C13H17HfO, bonded to 3 H and C", "atoms_like_it_with_itself": 1, "bond_lengths_ang": {"H": [1.09, 1.09, 1.09], "C": [1.49]}, "height_over_the_clean_face's_outermost_heavy_atom_ang": 4.8, "doubt": "With a hole in every cell the work function is under 2 eV, so the species probably draws too many electrons. In one such test, putting the holes twice as far apart cut those by 30%, and the line by 0.11 eV. The hole draws much of an electron from the slab, although it lies over 4 Å above the surface. That state may be weak in a spectrum, whose main line would then lie higher.", "binding_energy_eV": {"r²SCAN": 285.96, "RPBE": 285.99, "PBEsol": 285.87}, "shifts": [{"from": "free Hf(MeCp)2Me(OMe)'s C bonded to 3 H and C", "eV": {"r²SCAN": 0.55, "RPBE": 0.46, "PBEsol": 0.54}, "initial-state_part_in_r²SCAN_eV": 1.69, "final-state_part_in_r²SCAN_eV": -1.14}], "in_r²SCAN": {"bader_charge_without_and_with_the_hole_e": [0.01, -1.1], "species'_gain_of_bader_electrons_with_the_hole": 0.5, "correction_for_the_hole's_images_already_included_eV": -0.19}}, {"line": "Mo 3d5/2", "atom": "Mo9", "which_is": "surface Mo bonded to O and 10 Mo, and to O of the species", "atoms_like_it_with_itself": 1, "bond_lengths_ang": {"O": [2.09], "Mo": "2.58 to 3.28", "species O": [2.34]}, "height_over_the_clean_face's_outermost_heavy_atom_ang": -1.0, "binding_energy_eV": {"r²SCAN": 228.11, "RPBE": 228.07, "PBEsol": 228.08}, "shifts": [{"from": "the substrate's own line", "eV": {"r²SCAN": 0.22, "RPBE": 0.17, "PBEsol": 0.18}, "initial-state_part_in_r²SCAN_eV": 0.38, "final-state_part_in_r²SCAN_eV": -0.16}], "in_r²SCAN": {"bader_charge_without_and_with_the_hole_e": [0.53, 0.09], "correction_for_the_hole's_images_already_included_eV": 0.0}}, {"line": "O 1s", "atom": "O10", "which_is": "surface O bonded to 3 Mo, and to Hf of the species", "atoms_like_it_with_itself": 1, "bond_lengths_ang": {"Mo": [2.17, 2.22, 2.22], "species Hf": [2.1]}, "height_over_the_clean_face's_outermost_heavy_atom_ang": 0.3, "binding_energy_eV": {"r²SCAN": 530.79, "RPBE": 530.8, "PBEsol": 531.04}, "in_r²SCAN": {"bader_charge_without_and_with_the_hole_e": [-1.24, -0.82], "correction_for_the_hole's_images_already_included_eV": -0.01}}, {"line": "Mo 3d5/2", "atom": "Mo11", "which_is": "surface Mo bonded to O and 10 Mo, and to C of the species", "atoms_like_it_with_itself": 1, "bond_lengths_ang": {"O": [2.08], "Mo": "2.57 to 3.24", "species C": [2.25]}, "height_over_the_clean_face's_outermost_heavy_atom_ang": -1.1, "binding_energy_eV": {"r²SCAN": 228.13, "RPBE": 228.09, "PBEsol": 228.08}, "shifts": [{"from": "the substrate's own line", "eV": {"r²SCAN": 0.24, "RPBE": 0.19, "PBEsol": 0.18}, "initial-state_part_in_r²SCAN_eV": 0.34, "final-state_part_in_r²SCAN_eV": -0.1}], "in_r²SCAN": {"bader_charge_without_and_with_the_hole_e": [0.59, 0.13], "correction_for_the_hole's_images_already_included_eV": 0.0}}, {"line": "Mo 3d5/2", "atom": "Mo12", "which_is": "surface Mo bonded to 2 O and 10 Mo, and to C of the species", "atoms_like_it_with_itself": 1, "bond_lengths_ang": {"O": [2.09, 2.17], "Mo": "2.57 to 3.21", "species C": [2.46]}, "height_over_the_clean_face's_outermost_heavy_atom_ang": -1.0, "binding_energy_eV": {"r²SCAN": 228.38, "RPBE": 228.33, "PBEsol": 228.34}, "shifts": [{"from": "the substrate's own line", "eV": {"r²SCAN": 0.48, "RPBE": 0.43, "PBEsol": 0.44}, "initial-state_part_in_r²SCAN_eV": 0.56, "final-state_part_in_r²SCAN_eV": -0.08}], "in_r²SCAN": {"bader_charge_without_and_with_the_hole_e": [0.69, 0.23], "correction_for_the_hole's_images_already_included_eV": 0.0}}], "agreement_of_the_functionals": {"shifts_whose_sign_they_agree_on": 9, "shifts_whose_sign_they_disagree_on": 0, "other_shifts_within_0.1_eV_of_zero_in_one_or_more": 2, "their_mean_span": "0.10 eV, or 32% of the shifts' mean size"}, "clean_face's_top_atoms'_binding_energies_in_r²SCAN_eV": ["O bonded to 3 Mo, 0.0 Å deep: 530.12", "Mo bonded to 2 O and 10 Mo, 1.1 Å deep: 228.29", "Mo bonded to O and 10 Mo, 1.2 Å deep: 228.05", "Mo bonded to 14 Mo, 3.4 Å deep: 228.01"], "structure": {"about": "In Å, with z along the outward normal. The atoms with lines are numbered, and the rest of the species and the slab's nearest atoms follow.", "cell_ang": [[13.704, 0.0, 0.0], [-5.41, 13.261, 0.0], [0.0, 0.0, 24.0]], "atoms": ["Hf1 0.00 0.00 0.00", "O2 1.70 0.76 -0.89", "C3 -3.32 -2.14 -1.28", "C4 2.95 0.92 -0.21", "C5 0.19 -2.48 0.12", "C6 -0.03 2.44 0.87", "C7 1.10 3.40 0.80", "C8 2.51 -0.90 2.59", "Mo9 1.88 0.36 -3.19", "O10 -0.89 -0.31 -1.87", "Mo11 -4.24 -2.72 -3.25", "Mo12 -2.55 -0.80 -3.18", "C 0.02 -1.43 2.13", "C 1.38 -1.38 1.75", "C 1.48 -2.04 0.49", "C -0.72 -2.10 1.13", "H -0.37 -1.03 3.06", "H 3.45 -0.87 2.02", "H 2.66 -1.57 3.43", "H 2.34 0.10 3.00", "H 2.38 -2.17 -0.08", "H -0.06 -3.04 -0.78", "H -1.78 -2.30 1.15", "C -0.34 1.56 1.93", "C -1.07 2.31 -0.08", "C -2.04 1.40 0.42", "C -1.60 0.95 1.67", "H 0.26 1.43 2.83", "H 1.83 3.21 1.59", "H 0.72 4.41 0.93", "H 1.61 3.37 -0.16", "H -1.14 2.86 -1.00", "H -2.95 1.12 -0.09", "H -2.12 0.25 2.31", "H -2.87 -1.22 -0.88", "H -2.76 -3.00 -0.88", "H -4.33 -2.16 -0.84", "H 3.56 0.02 -0.33", "H 2.78 1.10 0.85", "H 3.49 1.79 -0.61", "O -4.57 -4.46 -2.15", "O 1.61 -1.46 -2.21", "O -3.49 0.76 -2.15", "Mo -0.59 1.28 -3.38", "Mo -0.05 -1.76 -3.33", "O 2.66 3.77 -2.18", "O 5.19 2.74 -2.18", "Mo 3.55 2.31 -3.32", "O 0.13 4.78 -2.18", "Mo -6.74 -1.76 -3.36", "O 4.11 -2.36 -2.19", "Mo -4.68 -1.28 -5.53", "Mo -5.10 0.28 -3.30", "Mo -1.51 4.35 -3.32", "Mo 1.44 1.77 -5.55", "Mo -3.98 -4.35 -5.50", "Mo 4.44 -0.75 -3.37", "Mo -1.67 -3.81 -3.37", "Mo -2.18 -2.29 -5.53", "Mo -2.90 0.77 -5.51", "O -2.03 -5.42 -2.17", "Mo 2.15 -1.29 -5.51", "Mo -6.19 -4.84 -3.30", "Mo 1.02 3.33 -3.32"]}, "run_times": ["the ground state of a slab in VASP, in PBEsol and then RPBE and then r²SCAN (153 atoms): 4,772 s on 32 vCPUs (Intel Xeon).", "a core hole of a slab in VASP, in PBEsol and then RPBE and then r²SCAN, 12 runs (153 atoms): 4,960 to 11,267 s each on 32 vCPUs (AMD EPYC, Intel Xeon)."]}